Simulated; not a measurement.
{"formula": "Sr3H5F", "space_group": "Cmcm", "property": "spin–orbit splittings at the band edges", "method": {"name": "r²SCAN with spin–orbit coupling", "program": "dft", "known_error": "In our tests on 11 semiconductors with no atom heavier than tellurium, r²SCAN's split-off energies were typically 5% under the measured ones (in Carrier and Wei, arXiv:cond-mat/0403409), while its gaps are usually too narrow, and its spin splittings have had only one test against measurement (Sakano et al., arXiv:1205.3005)."}, "notes": ["The bands, and so the gap, were made self-consistent with spin–orbit coupling, with no atom moved.", "The crystal has an inversion, which with time reversal keeps every level twofold, so no band's spins are split.", "Coordinates of k are in the reciprocal axes of the conventional cell.", "The remaining notes are on the crystal's structure and ground state.", "The gap in r²SCAN is typically 20 to 30% too narrow, by our tests."], "caution": "The crystal's structure or ground state is in some doubt; see the notes after the results.", "structure": {"cell": {"a": 3.93, "b": 13.644, "c": 10.558}, "sites": [["Sr", "4c", 0, 0.0714, 0.25], ["Sr", "8f", 0, 0.3766, 0.061], ["H", "4a", 0, 0, 0], ["H", "8f", 0, 0.1945, 0.0727], ["H", "8f", 0, 0.4575, 0.634], ["F", "4c", 0, 0.885, 0.25]], "relaxed_in": "r²SCAN", "starting_structure": "a guess, made by putting other elements into a known structure and scaling its cell"}, "values": {"r²SCAN_gap_without_the_coupling_eV": 1.96, "r²SCAN_gap_with_the_coupling_eV": 1.96, "valence_top_at": "zone-boundary point k = (0, 1, 0)", "conduction_bottom_at": "Γ", "valence_spin_splitting_meV": 0, "valence_spin_splitting_coefficient_α_eV_Å": 0, "conduction_spin_splitting_meV": 0, "conduction_spin_splitting_coefficient_α_eV_Å": 0}, "ground_state": {"method": "r²SCAN", "program": "dft", "energy_above_hull_meV_per_atom": 83, "magnetic_order": "none"}, "notes_on_the_results": {"notes": ["Without the coupling, neither edge is a threefold level that lies clear of the other bands, so no split-off energy is given.", "The remaining notes are on the crystal's structure and ground state.", "The crystal's relaxation moved far from the starting structure."]}, "run_times": {"this_property": ["r²SCAN+SOC single point with band energies (18 atoms, 48 k-points, with a search for the band edges over many further k-points): 13 s on 16 vCPUs (Intel Xeon)."]}}